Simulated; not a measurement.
{"formula": "La2HfN2S2", "space_group": "I4/mmm", "property": "dielectric response", "method": {"name": "r²SCAN perturbation theory, at 0 K", "program": "dft", "known_error": "In our tests against measurements, in r²SCAN, electronic permittivities over 5, in transition metals' compounds, were typically 16% too high (12 crystals)."}, "notes": ["In our tests on crystals that have gaps under 1.5 eV and no Pb or Bi, the electronic permittivity was up to 40% off.", "The indices and the reflectance, at normal incidence, hold well below the gap and above the vibrations, and the polarisability is by Clausius and Mossotti's relation. A single permittivity is a mean over directions, and the single index and the reflectance follow from the mean electronic permittivity. The principal indices are listed lowest first, and the birefringence is their spread.", "Tensors have x along a and y in the plane of a and b, and a Born tensor is that of the atom at its site's listed position, with a row for each direction of the field.", "The listed frequencies are harmonic, at Γ and transverse, with each degenerate set given once. Stability away from Γ wasn't calculated.", "The values leave out spin–orbit coupling.", "The remaining notes are on the crystal's structure and ground state.", "The gap in r²SCAN is typically 20 to 30% too narrow, by our tests.", "With spin–orbit coupling a gap in r²SCAN is usually too narrow, so it needn't be nearer the real one than the gap without."], "caution": "Some of these results are doubtful; see the notes after them.", "values": {"static_permittivity": null, "electronic_permittivity": 8.01, "ionic_permittivity": null, "refractive_index": 2.83, "principal_refractive_indices": [2.778, 2.857, 2.857], "birefringence": 0.079, "reflectance_below_the_gap": 0.228, "electronic_polarisability_Å3_per_formula_unit": 22.2, "static_permittivity_tensor": null, "electronic_permittivity_tensor": [[8.16, 0, 0], [0, 8.16, 0], [0, 0, 7.72]], "born_charges_e": [{"site": "La", "mean": 4.17, "tensor": [[4.14, 0, 0], [0, 4.14, 0], [0, 0, 4.23]]}, {"site": "Hf", "mean": 6.17, "tensor": [[6.94, 0, 0], [0, 6.94, 0], [0, 0, 4.64]]}, {"site": "N", "mean": -4.47, "tensor": [[-4.16, 0, 0], [0, -6.19, 0], [0, 0, -3.05]]}, {"site": "S", "mean": -2.79, "tensor": [[-2.44, 0, 0], [0, -2.44, 0], [0, 0, -3.5]]}], "infrared_active_frequencies_cm-1": [47, 114, 140, 154, 188, 382, 578], "permittivity_that_each_adds": null, "other_optical_frequencies_cm-1": [40, 88, 168, 185, 329], "highest_polar_longitudinal_frequency_cm-1": 663}, "structure": {"cell": {"a": 4.246, "c": 14.727}, "sites": [["La", "4e", 0, 0, 0.381], ["Hf", "2a", 0, 0, 0], ["N", "4c", 0, 0.5, 0], ["S", "4e", 0, 0, 0.1766]], "relaxed_in": "r²SCAN", "starting_structure": "a calculated one from the Alexandria database"}, "ground_state": {"method": "r²SCAN", "program": "dft", "energy_above_hull_meV_per_atom": 12, "magnetic_order": "none"}, "notes_on_the_results": {"notes": ["The least direct gap is only 1.23 eV in r²SCAN, whose gaps are usually too narrow, so the electronic permittivity and the figures that grow with it may be too large. In our tests r²SCAN's ε∞ was 7% above measurement in GaAs, but 29% in Cu₂O, whose band edge has d states.", "The static permittivity is too unsure to count as a result. It rests on a polar vibration so soft, at 47 cm⁻¹, that a small error in the forces would change it by more than a fifth. As calculated, the static permittivity would be 457 in the plane of a and b and 39.1 along c, with a mean of 318. The polar vibrations' mean frequency, weighted by what each adds and taken over inverse squares, is only roughly 48 cm⁻¹.", "The lowest optical vibration's kinetic energy is 100% N, and the highest one's 99% N.", "The structure's symmetry forbids piezoelectricity."]}, "run_times": {"this_property": ["r²SCAN DFPT Γ-point phonons, permittivity and Born charges with their ground state (7 atoms, 200 k-points, 600-point k-mesh for the density and further k-points of its own for the field's response): 35 s on 16 vCPUs (AMD EPYC).", "r²SCAN DFPT Γ-point phonons with their ground state (7 atoms, 800 k-points): 48 s on 16 vCPUs (AMD EPYC).", "Together these used 22 vCPU-minutes."]}}